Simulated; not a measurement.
{"formula": "SrCoOsO6", "space_group": "P312", "property": "electric field gradients and quadrupole couplings", "method": {"name": "r²SCAN+U (U = 2.3 eV on Co)", "program": "dft", "known_error": "These runs use the DFT code's usual PAW data, as the ground state did."}, "notes": ["The gradients are for atoms at rest. Vzz is the tensor's principal value of largest size. A coupling is the size of eQVzz/h, for the isotope's tabulated quadrupole moment Q (Stone, IAEA, INDC(NDS)-0833, 2021).", "Spin–orbit coupling is left out, which can move the gradients at and beside Os. In our tests it moved some heavy elements' by next to nothing, and Bi's in Bi₂Se₃ by over half.", "We haven't compared a gradient at Os with measurement, so the known error doesn't cover it.", "The gradients are those of the magnetic state, whose order, uneven filling of the orbitals or slight distortion can give a site a gradient or an asymmetry that the structure's symmetry forbids. Where it makes a site's atoms differ, the largest is given. An NQR line leaves out the hyperfine field of that order, which would split it.", "The gradient at Os depends on how its open d shell is filled, which spin–orbit coupling, left out here, can change. In our tests on four salts of Fe with nearly degenerate d orbitals, the splittings were mostly 1.6 to 3 times too large.", "The remaining notes are on the crystal's structure and ground state.", "The magnetic orders were compared without spin–orbit coupling, which is strong on Os, and can change which is lowest.", "r²SCAN+U can choose the wrong magnetic order, or give one to a crystal that really has none."], "caution": "Some of these results are doubtful; see the notes after them.", "values": {"sites": {"Sr": {"Vzz_1e21_V_per_m2": -2.37, "asymmetry": 0.01, "isotope": "87Sr", "quadrupole_coupling_size_MHz": 17.5, "highest_NQR_line_MHz": 2.91}, "Co": {"Vzz_1e21_V_per_m2": 1.83, "asymmetry": 0.36, "isotope": "59Co", "quadrupole_coupling_size_MHz": 18.6, "highest_NQR_line_MHz": 3.93}, "Os": {"Vzz_1e21_V_per_m2": -22.6, "asymmetry": 0.08, "Vzz_axis": "along c", "isotope": "189Os", "quadrupole_coupling_size_MHz": 471, "highest_NQR_line_MHz": 236}, "O": {"Vzz_1e21_V_per_m2": -3.77, "asymmetry": 0.91, "isotope": "17O", "quadrupole_coupling_size_MHz": 2.33, "highest_NQR_line_MHz": 0.626}}}, "structure": {"cell": {"a": 5.05, "c": 5.308}, "sites": [["Sr", "1a", 0, 0, 0], ["Co", "1d", "1/3", "2/3", 0.5], ["Os", "1f", "2/3", "1/3", 0.5], ["O", "6l", -0.0002, 0.3869, 0.6972]], "relaxed_in": "r²SCAN+U (U = 2.3 eV on Co)", "starting_structure": "a calculated one from the Alexandria database"}, "ground_state": {"method": "r²SCAN+U", "program": "dft", "energy_above_hull_meV_per_atom": 20, "magnetic_order": "antiferromagnetic"}, "notes_on_the_results": {"notes": ["By Löwdin's projections in the DFT code, Os's d orbitals hold 5.49 electrons, and dxy + dx²−y² − (dxz + dyz)/2 − dz² is −0.26, with z along the axis of Vzz. These counts move charge from anions to cations, so they compare only between sites with like neighbours, and to about 0.03 electron. A positive imbalance makes Vzz more positive, but uneven p orbitals, which aren't counted, often outweigh it.", "Where the asymmetry is near 1, Vzz's sign and axis say little.", "The remaining notes are on the crystal's structure and ground state.", "The crystal has moments on Os, which has no U, and in our tests on such compounds the gap in r²SCAN+U was typically a third of HSE06's."]}, "run_times": {"this_property": ["r²SCAN+U single point with electric field gradients (18 atoms, 256 k-points, spin-polarised): 2.1 min on 16 vCPUs (Intel Xeon).", "r²SCAN+U single point (18 atoms, 256 k-points, spin-polarised): 41 s on 16 vCPUs (AMD EPYC).", "Together these used 45 vCPU-minutes."]}}